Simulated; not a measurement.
{"formula": "Ag2MgCrF7", "space_group": "Imma", "property": "effective masses", "method": {"name": "r²SCAN+U without spin–orbit coupling or phonons, as the bare bands' conductivity masses, averaged over each edge's carriers at 300 K", "program": "The DFT code and BoltzTraP2 26.3.1"}, "notes": ["A carrier's mass is the harmonic mean over directions.", "The distance to the next band is the least at one k-point, among the states within 0.1 eV of the edge.", "The moments are held in their order, which a real crystal may have lost at 300 K. Another order, even of nearly the same energy, can halve or double a heavy mass.", "These masses can depend strongly on the U, and with the same U two codes differed by a quarter in one of our tests. Real carriers in such a crystal may hop as small polarons, which are left out.", "Coordinates of k are in the reciprocal axes of the conventional cell.", "The remaining notes are on the crystal's structure and ground state.", "In our tests on five chlorides and bromides, the gap in r²SCAN with a U was up to 1.5 eV too narrow. We have tested no fluoride, whose gap may be several eV too narrow.", "r²SCAN+U can choose the wrong magnetic order, or give one to a crystal that really has none."], "caution": "Some of these results are doubtful; see the notes after them.", "values": {"electron_mass_mₑ": 0.64, "electron_masses_by_direction_mₑ": {"along c": 0.61, "along b": 0.64, "along a": 0.66}, "electron_density_of_states_mass_mₑ": 0.63, "effective_density_of_conduction_states_at_300_K_per_cm3": 1.2e+19, "conduction_bottom_at": "Γ", "distance_to_the_next_conduction_band_of_its_spin_eV": 1.21, "hole_mass_mₑ": 11, "hole_masses_by_direction_mₑ": {"along c": 5.5, "along a": 19, "along b": 24}, "hole_density_of_states_mass_mₑ": 14, "effective_density_of_valence_states_at_300_K_per_cm3": 1.3e+21, "valence_top_at": "near k = (0.31, 0, 0)", "distance_to_the_next_valence_band_of_its_spin_eV": 0.0}, "structure": {"cell": {"a": 7.281, "b": 10.237, "c": 7.663}, "sites": [["Ag", "4a", 0, 0, 0], ["Ag", "4c", 0.25, 0.25, 0.25], ["Mg", "4d", 0.25, 0.25, 0.75], ["Cr", "4b", 0, 0, 0.5], ["F", "4e", 0, 0.25, 0.8421], ["F", "8h", 0, 0.0929, 0.2818], ["F", "16j", 0.1912, 0.1148, 0.573]], "relaxed_in": "r²SCAN+U (U = 1 eV on Cr)", "starting_structure": "a guess, made by putting other elements into another crystal's structure, and relaxing or resizing it with learned potentials"}, "ground_state": {"method": "r²SCAN+U", "program": "dft", "energy_above_hull_meV_per_atom": 0, "magnetic_order": "antiferromagnetic", "kind_of_order_is_decided_in_this_method": false}, "notes_on_the_results": {"notes": ["The valence band comes within 0.02 eV of its top at Γ too.", "The gap of these bands, 2.37 eV, is well under HSE06's, 3.96, but HSE06 can overstate the gaps of such compounds, so either may be the nearer.", "The remaining notes are on the crystal's structure and ground state.", "The magnetic order is undecided, since the lowest states are too close to rank with confidence.", "The gap depends on the order: in r²SCAN+U and on the same k-points, another state, with a net moment of 3.0 μB per formula unit, has a gap that is 0.17 eV narrower."], "on_the_method": {"known_error": "We have no test on magnets or on bands as narrow as its holes', whose masses depend strongly on the functional and the U, and whose real carriers often hop as small polarons."}}, "run_times": {"this_property": ["r²SCAN+U single point with band energies, 6 runs (22 atoms, 5×5×5 k-mesh, spin-polarised): from 16 s (bands at 1 k-point) to 83 s (bands at 296 k-points) on 16 vCPUs (AMD EPYC), summing to 4.3 min.", "BoltzTraP2, band interpolation and Boltzmann transport (22 atoms, 10 bands, 545 irreducible k-points): 5 s on 4 vCPUs (AMD EPYC).", "Together these used 69 vCPU-minutes."]}}